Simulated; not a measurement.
{"formula": "CaSi2O5", "space_group": "C2/c", "property": "relaxed structure and ground state", "method": {"name": "AM05", "program": "VASP 6.6.1", "in_general": "The crystal is relaxed with density functional theory in VASP, a plane-wave PAW code, using AM05, a GGA functional, with spin. DFT starts from a learned potential's guess (PET-MAD or PET-OMat) where that lies near the starting structure, and from the starting structure too where the guess goes far. A few collinear magnetic orders are tried wherever a moment survives, and the relaxation keeps the starting symmetry unless such an order lowers it. All this is at 0 K, for perfectly ordered crystals, without zero-point energy, spin–orbit coupling, a Hubbard U or long-range dispersion forces. VASP gives the energies, forces and stresses, and our own optimiser moves the atoms and the cell, with the stress corrected for the finite cutoff."}, "structure": {"cell": {"a": 6.382, "b": 8.398, "c": 6.593, "beta": 113.61}, "sites": [["Ca", "4e", 0, 0.3279, 0.25], ["Si", "4a", 0, 0, 0], ["Si", "4e", 0, 0.6854, 0.25], ["O", "4e", 0, 0.0601, 0.25], ["O", "8f", 0.0958, 0.2008, 0.6031], ["O", "8f", 0.1981, 0.4347, 0.9123]], "relaxed_in": "AM05", "starting_structure": "a guess that was made from an entry of the Crystallography Open Database, and that a learned potential may have relaxed", "before_relaxation": {"space_group": "C2/c", "cell": {"a": 6.407, "b": 8.484, "c": 6.623, "beta": 113.15}, "sites": [["Ca", "4e", 0, 0.3291, 0.25], ["Si", "4a", 0, 0, 0], ["Si", "4e", 0, 0.686, 0.25], ["O", "4e", 0, 0.0596, 0.25], ["O", "8f", 0.0958, 0.2003, 0.6029], ["O", "8f", 0.1967, 0.4331, 0.9132]]}}, "values": {"volume_Å3_per_atom": 10.12, "density_g_per_cm3": 3.62, "band_gap_eV": 5.01, "least_direct_gap_eV": 5.22, "magnetic_order": "none"}, "notes_on_the_results": {"notes": ["Relaxed CaSi₂O₅: space group C2/c, 16 atoms in the primitive cell, 10.12 Å³ per atom, 3.62 g/cm³", "Neighbours: Ca has 9 O (7 at 2.25 to 2.41 and 2 at 3.10 Å) and 1 Si at 3.00 Å [2 more O at 3.37 Å]. Si1 has 6 O (2 at 1.72, 2 at 1.83 and 2 at 1.86 Å) [SiO₆ octahedron]. Si2 has 4 O at 1.64 Å [SiO₄ tetrahedron, angles 104 to 112°]. O1 has 2 Si at 1.72 Å (146° apart) and 1 Ca at 2.25 Å. O2 has 2 Si at 1.64 and 1.83 Å (127° apart) and 2 Ca at 2.38 and 2.41 Å. O3 has 2 Si at 1.64 and 1.86 Å (145° apart) and 2 Ca at 2.37 and 3.10 Å. The shortest Si–Si distance is 3.11 Å and Ca–Ca 3.79 Å.", "Elemental O couldn't be calculated in AM05, so there is no formation energy.", "Magnetism: no moments survive from a start with parallel spins.", "Band gap (AM05): 5.01 eV, indirect, from a point near k = (0.44, 0, −0.2) to Γ. The least direct gap is 5.22 eV, at Γ. Here k is in the reciprocal axes of the conventional cell."]}, "run_times": {"this_calculation": ["The learned potential PET-MAD, first guess at the structure, which DFT may not use (16 atoms): 13 s on 4 vCPUs (AMD EPYC).", "VASP, AM05 single point, 2 runs (16 atoms): 23 s (36 k-points, spin-polarised, light settings) and 45 s (144 k-points) on 32 vCPUs (AMD EPYC).", "The learned potential PET-OMat, finite-difference Hessian to precondition DFT's relaxation (16 atoms): 10 s on 4 vCPUs (AMD EPYC).", "VASP, AM05 relaxation (16 atoms, 36 k-points, 3 steps): 63 s on 32 vCPUs (AMD EPYC).", "VASP, AM05 single point with band energies (16 atoms, 63 k-points, bands at 140 k-points): 85 s on 32 vCPUs (AMD EPYC).", "Together these used 1.9 vCPU-hours."]}}